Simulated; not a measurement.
{"formula": "Rb2Hf3OF12", "space_group": "R-3m", "property": "orbital make-up of the electronic states", "method": {"name": "r²SCAN, with Löwdin's projections of the states", "program": "our DFT code", "known_error": "In our tests on 61 crystals, our DFT code and VASP agreed within 0.05 eV on a centre and 1 point on a share nine times in ten, but another choice of orbitals often changes a share by 10 to 60% of itself, and typically moves a centre by 0.1 eV, or by 0.3 for an early metal's d and 0.7 for a metal's p."}, "notes": ["Our DFT code projects the states on free atoms' orbitals, made orthogonal by Löwdin's method, and our own script averages over energy, so counts and shares are approximate.", "A shell's centre is the mean energy of the middle 80% of its filled states, over all its element's atoms, and its marks are the means around their 10% and 90% points. Its count includes its share of the bonds, so a formally empty shell has one too.", "What a shell has below the lowest energy that is counted, as in the 2s bands of N, O and F, is left out, so its count can be short.", "Energies are from the valence-band top, and states are counted down to −12 eV, or −17 for Rb 4p. A shell may have gaps between its marks, so its centre is a mean and needn't be a level. Weight in a distant band can pull a mark far out, and the centre too.", "The shares of the highest filled and the lowest empty state are means over any states that are degenerate with them. Those within 0.3 eV can differ, since a flatter band nearby can outweigh that state.", "The rest of the states lies in shells that aren't named, such as most elements' outer s, or in no orbital, as between the atoms. Most metals' empty p shells aren't projected on, so their neighbours' counts and shares take in part of that weight.", "These states are calculated without spin–orbit coupling, which would split Hf 5d and Rb 4p.", "The remaining notes are on the crystal's structure and ground state.", "The gap of a halide in r²SCAN is typically 25 to 35% too narrow, by our tests."], "structure": {"cell": {"a": 7.692, "c": 29.828}, "sites": [["Rb", "3a", 0, 0, 0], ["Rb", "3b", 0, 0, 0.5], ["Rb", "6c", 0, 0, 0.1376], ["Hf", "18h", 0.151, 0.849, 0.2734], ["O", "6c", 0, 0, 0.2878], ["F", "18f", 0.3515, 0, 0], ["F", "18h", 0.1119, 0.8881, 0.5951], ["F", "18h", 0.1442, 0.8558, 0.2071], ["F", "18h", 0.1635, 0.8365, 0.9261]], "relaxed_in": "r²SCAN", "starting_structure": "a measured one from the Crystallography Open Database"}, "values": {"filled_shells": {"Rb 4p": {"electrons_per_atom": 6.0, "centre_eV": -6.76, "lower_mark_eV": -7.0, "upper_mark_eV": -5.9}, "Hf 5d": {"electrons_per_atom": 1.4, "centre_eV": -3.24, "lower_mark_eV": -4.2, "upper_mark_eV": -1.2}, "O 2p": {"electrons_per_atom": 4.9, "centre_eV": -0.99, "lower_mark_eV": -3.6, "upper_mark_eV": 0.0}, "F 2p": {"electrons_per_atom": 5.6, "centre_eV": -2.15, "lower_mark_eV": -4.0, "upper_mark_eV": -0.8}}, "shares_within_0.3_eV_of_the_valence_band_top_percent": {"O 2p": 68, "F 2p": 26, "Hf 5d": 5, "the rest": 2}, "shares_within_0.3_eV_of_the_conduction_band_bottom_percent": {"Hf 5d": 86, "F 2p": 10, "the rest": 4}, "shares_of_the_highest_filled_state_percent": {"O 2p": 67, "F 2p": 27, "Hf 5d": 4, "the rest": 2}, "shares_of_the_lowest_empty_state_percent": {"Hf 5d": 91, "F 2p": 6, "the rest": 3}}, "ground_state": {"method": "r²SCAN", "program": "our DFT code", "energy_above_hull_meV_per_atom": 0, "magnetic_order": "none"}, "notes_on_the_results": {"notes": ["The highest energy at which Rb 4p holds most of the states is −6.36 eV, and the next band begins 1.55 eV above that."]}, "run_times": {"this_property": ["Our DFT code, r²SCAN single point with density of states (36 atoms, 4×4×4 k-mesh, 9×9×9 k-mesh for the density of states): 81 s on 16 vCPUs (AMD EPYC)."]}}